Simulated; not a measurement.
{"formula": "La2Pt4AuP3", "space_group": "P-4m2", "property": "Mössbauer parameters", "of": {"nucleus": "197Au"}, "method": {"name": "r²SCAN", "program": "dft", "known_error": "Those of linear gold(I) were 11 to 38% too small, and those of square-planar gold(III) up to 1.9 mm/s off, most of all where the measured one is near zero."}, "notes": ["Spin–orbit coupling is left out, which can move the gradients at and beside Pt and Au. In our tests it moved some heavy elements' by next to nothing, and Bi's in Bi₂Se₃ by over half."], "structure": {"cell": {"a": 4.271, "c": 10.308}, "sites": [["La", "2g", 0, 0.5, 0.2476], ["Pt", "1a", 0, 0, 0], ["Pt", "1b", 0.5, 0.5, 0], ["Pt", "2g", 0, 0.5, 0.6562], ["Au", "1c", 0.5, 0.5, 0.5], ["P", "1d", 0, 0, 0.5], ["P", "2g", 0, 0.5, 0.878]], "relaxed_in": "r²SCAN", "starting_structure": "a guess, made by putting other elements into a known structure and scaling its cell"}, "values": {"sites": {"Au": {"isomer_shift_mm_per_s": null, "quadrupole_splitting_mm_per_s": 0.81, "Vzz_1e21_V_per_m2": 7.6, "asymmetry": 0, "Vzz_axis": "along c"}}}, "ground_state": {"method": "r²SCAN", "program": "dft", "energy_above_hull_meV_per_atom": 178, "magnetic_order": "none"}, "notes_on_the_results": {"notes": ["The parameters are for atoms at rest. Velocities are for the γ ray of 77.3 keV. The splitting has the sign of eQVzz, for the ground level's tabulated quadrupole moment Q of +547 mb (Stone, IAEA, INDC(NDS)-0833, 2021).", "At Au the isomer shift comes out as +2.42 mm/s.", "By Löwdin's projections in the DFT code, Au's d orbitals hold 9.67 electrons, and dxy + dx²−y² − (dxz + dyz)/2 − dz² is +0.03, with z along the axis of Vzz. These counts move charge from anions to cations, so they compare only between sites with like neighbours, and to about 0.03 electron. A positive imbalance makes Vzz more positive, but uneven p orbitals, which aren't counted, often outweigh it.", "The isomer shift is against a source in Pt, from the density at the nucleus by a straight line that is fitted to the measured shifts of 12 sites. It misses those by nearly a fifth of their range, so the shift isn't given as a value."]}, "run_times": {"this_property": ["r²SCAN single point with electric field gradients (10 atoms, 2,250 k-points): 2.6 min on 4 vCPUs (Intel Xeon).", "r²SCAN single point with electric field gradients on a coarser k-mesh as a check (10 atoms, 968 k-points): 68 s on 4 vCPUs (Intel Xeon).", "r²SCAN single point (10 atoms, 486 k-points): 73 s on 4 vCPUs (Intel Xeon).", "Together these used 20 vCPU-minutes."]}}